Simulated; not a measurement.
{"material": "amorphous Tm₂O₃ on SiGe", "family": "amorphous insulators on silicon, germanium and other cubic channels", "design": {"channel": "SiGe", "host": "Tm", "guest": null, "share": 0.4, "nitrogen": 0}, "what": "band alignment of amorphous Tm₂O₃ and SiGe(001), as the mean of 9 stacks", "method": "A stack is periodic, with two abrupt interfaces on SiGe(001), and has no native oxide, interlayer or hydrogen. No fixed charge is added. The insulator has just enough extra anions to take the electrons of the faces' cut bonds. The channel is an unstrained, ordered cell of eight atoms, and not a random alloy. The insulator was melted and quenched between the faces by the learned potential PET-MAD, with every mass set to 25 u, under restraints that keep the channel whole, its back bonds free of anions, the anions apart and the film unpolarised. Then r²SCAN relaxed it for up to about eight steps at one k-point, with the channel's inner planes held, and lined up the two sides by the potentials at their atoms. The insulator's edges are medians over 4 cells of the glass alone, which PET-MAD quenched and r²SCAN relaxed. They are from PBE0 with 1/ε∞ of exact exchange, in one snapshot of PET-MAD's zero-point and 300 K vibrations. The channel's edges are HSE06's at r²SCAN's lattice, with the valence edge raised as spin–orbit coupling raises r²SCAN's. The code is our DFT code, but for the channel's lattice and spin–orbit shift and the glass's ε∞, which are VASP's. VASP is version 6.6.1, in our patched build r9 for the channel, and its unpatched build for the permittivity. Stacks and cells of the glass are tested by their structures, with limits of our own, and those that fail are left out of the means. A stack fails if no chain of bonds leads through its insulator, if it holds a molecule of N₂, or if it partly crystallised. A cell of the glass fails for either of the last two reasons, and also counts as partly crystallised if neighbouring cations' bond-order vectors q₆ overlap by over 0.5 on average. One with a bond between two anions is also run in r²SCAN on 2×2×2 k-points, and fails unless it has a gap of at least 0.5 eV there. Any that fail several tests are counted under only one. The method's own check against measurements was made without these tests. The optical permittivity is from r²SCAN in VASP.", "check_against_measurements": {"summary": "This method failed its check, against internal photoemission from one group on 12 channels and photoemission from seven groups on silicon. Between channels, a change in the insulator's conduction edge over the channel's valence edge was 0.68 eV off (root mean square), where 0.5 was allowed and predicting no change gives 0.70. A change of insulator was 0.69 eV off for electrons, against 0.64, and 0.87 for holes, against 0.92. Without silica, both were about twice as far off as predicting no change. Against internal photoemission, the conduction edges of insulators other than silica lay 0.5 eV too low on silicon, on average, and 0.5 eV too high on germanium. Barriers for holes were 0.7 eV too high on average, and Al₂O₃'s and HfO₂'s on silicon 0.9 to 2.3 eV too high. Nine of the alloy channels weren't compared, SiGe among them. The channel's gap, which the barrier for electrons subtracts, is unchecked, as are the density, the permittivity and the bonds.", "properties": {}}, "known_limit": "Where our DFT code holds a lanthanide's 4f shell in the core, it uses pslibrary's PAW files with an added f projector. That projector was set by agreement with VASP, so a repeat in VASP isn't wholly independent.", "caveats": ["The potential feels no long-range field, and it sets where the ions near the interface end up, and so the interface's dipole. Melting eight pairs again in r²SCAN moved their mean barriers by up to 0.7 eV, and the standard errors leave that out.", "A stack has a gap if r²SCAN gives it over 0.3 eV at its one k-point. The others are averaged in, and the mean is unsound if they are the majority.", "The learned potential treated Tm as Lu. DFT has Tm with its 4f shell in the core, so the edges leave out any 4f levels.", "By our own rule, a cell is partly crystallised if its cations' strongest Bragg peak is over half a perfect crystal's. Glassy ones have 0.15 to 0.4 of it, and some lie between.", "The hybrid's gaps of these glasses can miss those of real films by about 2 eV either way. Silica's is 9.9 eV against a measured 8.9 (Afanas'ev and Stesmans, 2000)."], "percent_of_stacks_with_a_gap": 100.0, "channel_gap_ev": 0.881, "values": {"electron_barrier_ev": 2.233, "hole_barrier_ev": 2.29, "insulator_gap_ev": 5.403, "density_g_cm3": 8.898, "optical_permittivity": 3.731}, "standard_errors_of_sampling": {"electron_barrier_ev": 0.166, "hole_barrier_ev": 0.099, "insulator_gap_ev": 0.145, "density_g_cm3": 0.068, "optical_permittivity": 0.022}, "standard_deviation_between_stacks_ev": 0.221, "with_the_glass_edges_from": {"r2scan": {"electron_barrier_ev": 1.649, "hole_barrier_ev": 1.291}, "hse06": {"electron_barrier_ev": 1.979, "hole_barrier_ev": 1.952}, "dielectric_dependent_pbe0_at_rest": {"electron_barrier_ev": 2.367, "hole_barrier_ev": 2.459}}, "tests_of_the_structures": {"stacks": {"calculated": 10, "passed": 9, "partly_crystallised": 1}, "cells_of_the_glass": {"calculated": 6, "passed": 4, "partly_crystallised": 2}}, "definitions": "The barrier for holes is the channel's valence edge less the insulator's, and that for electrons is the insulator's conduction edge less the channel's. By our own rule, the glass's valence edge passes over one filled level for every 20 anions, which in oxides usually puts it 0.2 to 0.7 eV under the highest, and with nitrogen can put it further. Its conduction edge passes over up to as many empty levels that are spread over fewer than ten atoms.", "run_times": ["r²SCAN and HSE06 on the channel's crystal in our DFT code (8 atoms): 40 s on 16 vCPUs (AMD EPYC).", "melt, quench and vibrations of the glass with PET-MAD, 6 runs (100 atoms): 1,040 to 2,305 s each on 4 vCPUs (AMD EPYC, Intel Xeon).", "r²SCAN relaxation of the glass in our DFT code, 6 runs (100 atoms): 101 to 878 s each on 16 vCPUs (AMD EPYC, Intel Xeon).", "levels of the glass in our DFT code, once with HSE06 and twice with dielectric-dependent PBE0, 6 runs (100 atoms): 205 to 472 s each on 16 vCPUs (AMD EPYC, Intel Xeon).", "melt and quench of the insulator on the channel with PET-MAD, 10 runs (219 atoms): 577 to 1,211 s each on 16 vCPUs (AMD EPYC, Intel Xeon).", "r²SCAN relaxation of the stack in our DFT code, 10 runs (219 atoms): 234 to 566 s each on 16 vCPUs (Intel Xeon)."]}